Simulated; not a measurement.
{"formula": "Ti5NbIn4", "space_group": "P4/mmm", "property": "relaxed structure and formation energy", "method": {"name": "r²SCAN", "program": "dft", "known_error": "On alloys and other crystals with few anions or none in our tests, it missed measured formation enthalpies by 0.05 eV per atom and volumes by 1.5% on average. Its competing phases and elements may have used any of our builds. Put on one zero, their energies agreed within 0.13 meV per atom in nine of ten, but about one magnetic run in fifty ended in another state."}, "notes": ["DFT took every step of the relaxation. No distortion of lower symmetry was looked for, except any that an order of spins or orbitals brings, so the crystal may be unstable against one.", "The hull is built from a list of measured and predicted phases of these elements, in the same method. Most of those were relaxed by a learned potential and then loosely by DFT, which in a few left the potential's cell as it was.", "In our tests the cohesive energies of 22 transition metals missed by 0.4 eV per atom on average, and a compound carries its elements' errors in proportion.", "The states at the Fermi level are averaged over about 0.1 eV.", "A label such as Ti1 counts that element's sites, in the structure's order.", "The formation energy is relative to ω-Ti (lower in r²SCAN than its usual form), bcc Nb and tetragonal In.", "Our list of phases has no other structure of this formula, so none was compared.", "r²SCAN can give a metal moments that are too large, or that the real one lacks, and can choose the wrong order."], "caution": "Some of these results are doubtful; see the notes after them.", "structure": {"cell": {"a": 3.473, "c": 15.735}, "sites": [["Ti", "1a", 0, 0, 0], ["Ti", "2g", 0, 0, 0.1978], ["Ti", "2g", 0, 0, 0.408], ["Nb", "1d", 0.5, 0.5, 0.5], ["In", "2h", 0.5, 0.5, 0.0995], ["In", "2h", 0.5, 0.5, 0.3044]], "relaxed_in": "r²SCAN", "before_relaxation": {"source": "a calculated one from the Alexandria database", "space_group": "P4/mmm", "cell": {"a": 3.436, "c": 16.01}, "sites": [["Ti", "1a", 0, 0, 0], ["Ti", "2g", 0, 0, 0.1968], ["Ti", "2g", 0, 0, 0.4092], ["Nb", "1d", 0.5, 0.5, 0.5], ["In", "2h", 0.5, 0.5, 0.0987], ["In", "2h", 0.5, 0.5, 0.3045]]}}, "values": {"formation_energy_eV_per_atom": -0.17, "energy_above_hull_meV_per_atom": 72, "cohesive_energy_eV_per_atom": 4.12, "band_gap_eV": 0.0, "states_at_fermi_level_per_eV_per_atom": 0.59, "unenhanced_sommerfeld_coefficient_mJ_per_K2_per_mol_of_atoms": 1.38, "density_g_per_cm3": 6.93, "volume_Å3_per_atom": 18.98, "magnetic_order": "ferrimagnetic", "kind_of_order_is_decided_in_this_method": true, "net_moment_μB_per_formula_unit": 1.32, "dimensions_of_bonding": 3, "is_polar": false, "nearest_neighbours_Å": {"Ti–Nb": 2.85, "Ti–In": 2.9}, "neighbours": {"Ti1": "8 In at 2.91 Å and 6 Ti (2 at 3.11 and 4 at 3.47 Å)", "Ti2": "8 In (4 at 2.90 and 4 at 2.97 Å) and 6 Ti (1 at 3.11, 1 at 3.31 and 4 at 3.47 Å)", "Ti3": "4 Nb at 2.85 Å, 6 Ti (1 at 2.90, 1 at 3.31 and 4 at 3.47 Å) and 4 In at 2.95 Å", "Nb": "8 Ti at 2.85 Å, 2 In at 3.08 Å and 4 Nb at 3.47 Å", "In1": "8 Ti (4 at 2.90 and 4 at 2.91 Å) and 2 In at 3.13 and 3.22 Å", "In2": "8 Ti (4 at 2.95 and 4 at 2.97 Å), 1 Nb at 3.08 Å and 5 In (1 at 3.22 and 4 at 3.47 Å)"}, "lowest_mixture_of_other_formulas": [{"formula": "Ti3NbIn2", "space_group": "Cmmm", "share_of_atoms": 0.6, "formation_energy_eV_per_atom": -0.23, "structure_is_from": "Alexandria"}, {"formula": "TiIn", "space_group": "P4/mmm", "share_of_atoms": 0.4, "formation_energy_eV_per_atom": -0.263, "structure_is_from": "the Materials Project"}], "energy_above_that_mixture_meV_per_atom": 72, "lower_form_from_a_second_start": {"space_group": "P4/mmm", "cell": {"a": 2.939, "c": 22.008}, "sites": [["Ti", "1a", 0, 0, 0], ["Ti", "2g", 0, 0, 0.1975], ["Ti", "2g", 0, 0, 0.3993], ["Nb", "1d", 0.5, 0.5, 0.5], ["In", "2h", 0.5, 0.5, 0.0982], ["In", "2h", 0.5, 0.5, 0.2976]]}}, "notes_on_the_results": {"notes": ["In a separate calculation of its elastic constants at 0 K, a strain lowered the structure's energy, so it came out mechanically unstable. These values are for it undistorted.", "Started from a learned potential's guess instead, DFT relaxes the crystal into another form, with space group P4/mmm and 19.02 Å³ per atom, which is 10 meV per atom lower, and which the energy above the hull doesn't count. That form is ferrimagnetic, with moments of up to 1.06 μB within atomic spheres.", "Neighbours in that form: Ti1 has 4 Ti at 2.94 Å and 8 In at 3.00 Å [cuboctahedron]. Ti2 has 4 Ti at 2.94 Å and 8 In (4 at 3.02 and 4 at 3.03 Å) [cuboctahedron]. Ti3 has 4 Ti at 2.94 Å, 4 Nb at 3.04 Å and 4 In at 3.06 Å [cuboctahedron]. Nb has 4 Nb at 2.94 Å and 8 Ti at 3.04 Å [cuboctahedron]. In1 has 4 In at 2.94 Å and 8 Ti (4 at 3.00 and 4 at 3.02 Å) [cuboctahedron]. In2 has 4 In at 2.94 Å and 8 Ti (4 at 3.03 and 4 at 3.06 Å) [cuboctahedron].", "The other values and the later notes are of the crystal, and not of that form.", "Against the structure on which the magnetic orders were first compared, the lowest one's relaxation strains the crystal by up to 2.8%."]}, "run_times": {"relaxation_and_ground_state": ["The learned potential PET-MAD, first guess at the structure, which DFT may not use (10 atoms): 13 s on 4 vCPUs (AMD EPYC).", "r²SCAN single point, 4 runs (spin-polarised): from 65 s (10 atoms, 162 k-points, light settings) to 4.9 min (20 atoms, 81 k-points, light settings) on 4 vCPUs (AMD EPYC), summing to 11 min.", "r²SCAN single point, 2 runs (20 atoms, 98 k-points, spin-polarised, light settings): 24 s to 1.8 min each on 16 vCPUs (AMD EPYC).", "r²SCAN relaxation, 6 runs (spin-polarised): from 15 s (10 atoms, 256 k-points, 5 steps) to 30 s (20 atoms, 169 k-points, 4 steps) on 16 vCPUs (AMD EPYC), summing to 2.4 min.", "r²SCAN relaxation (10 atoms, 72 k-points, spin-polarised, 4 steps): 26 s on 4 vCPUs (AMD EPYC).", "r²SCAN single point, 17 runs: from 9 s (10 atoms, 200 k-points, light settings) to 76 s (10 atoms, 162 k-points, spin-polarised, light settings) on 4 vCPUs (AMD EPYC), summing to 8.0 min.", "r²SCAN single point, 27 runs (spin-polarised): from 9 s to 41 s (both of those: 20 atoms, 100 k-points, light settings) on 16 vCPUs (AMD EPYC), summing to 8.3 min.", "r²SCAN single point with band energies (10 atoms, 484 k-points, bands at 141 k-points, spin-polarised): 24 s on 16 vCPUs (AMD EPYC).", "Together these used 4.8 vCPU-hours."]}}